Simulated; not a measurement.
{"formula": "Mn4Si7", "space_group": "P-4c2", "property": "vacancy", "of": {"defect": "Mn vacancy", "site": ["Mn", "4i", 0, 0.5, 0.3086], "charge": 0}, "method": {"name": "r²SCAN supercell, relaxed in a fixed cell", "program": "dft", "known_error": "In 25 pure metals the vacancy's energy was 0.3 eV from the measured one on average and up to 1.1 eV off, and five vacancies other than O's in compounds with a gap were 0.2 to 1.1 eV too low; no alloy or metallic compound was checked, and of magnetic compounds only two oxides, whose O vacancies were 0.3 and 0.9 eV too high."}, "notes": ["It is in a ferrimagnetic supercell of 176 atoms that repeats every 10.9 Å.", "In the compound the chemical potential of Mn is at most its element's, and wherever it is lower, the vacancy costs less by as much.", "Only the neutral defect was calculated, though in a crystal with a gap a charged one may cost less.", "An element's sites are numbered in the order in which the structure lists them.", "The remaining notes are on the crystal's structure and ground state.", "A real form can lie above another if it is made at high pressure or temperature. DFT can also misrank two forms, as r²SCAN puts rutile above anatase, and hcp Co above bcc.", "In an intermetallic compound, boride, carbide or silicide of a transition metal, the gap in r²SCAN can be too wide as well as too narrow.", "r²SCAN can choose the wrong magnetic order, or give one to a crystal that really has none."], "structure": {"cell": {"a": 5.463, "c": 17.193}, "sites": [["Mn", "2a", 0, 0, 0.25], ["Mn", "2c", 0, 0, 0], ["Mn", "4h", 0.5, 0.5, 0.1303], ["Mn", "4i", 0, 0.5, 0.0651], ["Mn", "4i", 0, 0.5, 0.3086], ["Si", "4e", 0.3339, 0.3339, 0.25], ["Si", "8j", 0.1593, 0.3219, 0.6827], ["Si", "8j", 0.1561, 0.1977, 0.3868], ["Si", "8j", 0.2282, 0.3462, 0.9604]], "relaxed_in": "r²SCAN", "starting_structure": "a measured one from the Crystallography Open Database"}, "values": {"formation_energy_with_its_atom_put_in_its_element_eV": 2.47, "the_same_with_no_atom_moved_eV": 3.01, "element_as": "antiferromagnetic δ-Mn (space group Im-3m, lower in r²SCAN than its usual form)", "change_of_net_moment_muB": 3.0}, "ground_state": {"method": "r²SCAN", "program": "dft", "energy_above_hull_meV_per_atom": 18, "magnetic_order": "ferrimagnetic"}, "notes_on_the_results": {"notes": ["Of the sites that DFT relaxed, the cheapest is Mn5.", "Relaxing moves the nearest atoms: 8 Si by between 0.21 Å inwards and 0.08 Å outwards. The distances that shorten by 0.4 Å or more, to under 3.6 Å, are 2 Si–Si from 3.41 to 3.00 Å.", "The crystal's gap in r²SCAN is 1.00 eV, and the vacancy leaves 2.0 electrons in it, about 0.3 eV above the valence band, and 1.0 empty states in it, about 0.6 eV above the valence band. Further empty levels lie down to about 0.2 eV under the conduction band.", "A learned potential (PET-OMat) gave DFT its first guesses, and found no other low minimum by pushing the atoms around this vacancy. From the undistorted crystal, DFT reached the same energy. Also relaxed: Mn1, 0.06 eV higher (its largest move is Si's 0.16 Å and its highest filled level lies about 0.4 eV above the valence band); Mn3, 0.08 eV higher (its largest move is Si's 0.36 Å, its shortest new contact is Si–Si at 2.96 Å and its highest filled level lies about 0.4 eV above the valence band); Mn4, 0.08 eV higher (its largest move is Si's 0.55 Å, its shortest new contact is Mn–Si at 2.49 Å and its highest filled level lies about 0.4 eV above the valence band); Mn2, 0.53 eV higher.", "The remaining notes are on the crystal's structure and ground state.", "The crystal lies 18 meV per atom above another structure of this formula, one from our own calculations in space group C2/m."]}, "run_times": {"this_property": ["Choice of a supercell: 2 s on 16 vCPUs (AMD EPYC).", "The learned potential PET-OMat, relaxations of a supercell with a vacancy (175 atoms, 5 defect positions): 7.0 min on 16 vCPUs (AMD EPYC).", "r²SCAN relaxation in a fixed cell, 9 runs (4 k-points, spin-polarised): from 4.2 min (176 atoms, 5 steps) to 12 min (175 atoms, 15 steps) on 16 vCPUs, summing to 62 min.", "r²SCAN single point, 13 runs (spin-polarised): from 35 s (44 atoms, 32 k-points) to 5.9 min (175 atoms, 8 k-points) on 16 vCPUs (AMD EPYC), summing to 48 min.", "r²SCAN single point (44 atoms, 16 k-points, spin-polarised): 74 s on 4 vCPUs (AMD EPYC).", "Together these used 31 vCPU-hours.", "Its runs, timed or not, include those on the perfect crystal, but not any shared ones behind its element's energy."]}}